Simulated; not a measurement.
{"formula": "Sr3FeSb2O9", "space_group": "C2/m", "property": "altermagnetism and spin splitting", "method": {"name": "r²SCAN+U (U = 2.5 eV on Fe)", "program": "dft", "known_error": "Its classing of a given order agreed with a second analysis for all 137 antiferromagnets in our tests, so it is as sure as the calculated order and structure."}, "notes": ["In the calculated order, spins are opposed in all of the Fe–Fe pairs at 5.66 Å and in none at 5.69 Å. The real crystal's pattern can be another.", "The values leave out spin–orbit coupling.", "The remaining notes are on the crystal's structure and ground state.", "r²SCAN+U can choose the wrong magnetic order, or give one to a crystal that really has none.", "With a U, an order of the d orbitals can distort a crystal far more than it really does."], "caution": "The crystal's structure or ground state is in some doubt; see the notes after the results.", "structure": {"cell": {"a": 9.776, "b": 5.694, "c": 7.01, "beta": 91.44}, "sites": [["Sr", "2a", 0, 0, 0], ["Sr", "4i", 0.3337, 0, 0.3485], ["Fe", "2c", 0, 0, 0.5], ["Sb", "4i", 0.3291, 0, 0.8293], ["O", "2b", 0, 0.5, 0], ["O", "4e", 0.25, 0.25, 0], ["O", "4i", 0.1563, 0, 0.6892], ["O", "8j", 0.0967, 0.2563, 0.3281]], "relaxed_in": "r²SCAN+U (U = 2.5 eV on Fe)", "starting_structure": "a calculated one from the Alexandria database"}, "values": {"is_altermagnet": false, "largest_spin_moment_within_a_sphere_μB": 3.38}, "ground_state": {"method": "r²SCAN+U", "program": "dft", "energy_above_hull_meV_per_atom": 57, "magnetic_order": "antiferromagnetic"}, "notes_on_the_results": {"notes": ["It isn't an altermagnet, since a translation takes one spin's atoms to the other's, which makes the two spins' bands the same at every k-point. None of the orders that were searched is one.", "The remaining notes are on the crystal's structure and ground state.", "The crystal's relaxation began in space group P-3m1 with 15 atoms in the primitive cell, and didn't keep that symmetry.", "The ground state's Fermi level lies about 0.4 eV above a gap of about 1.0 eV, with 2 electrons between them for every 30 atoms.", "The crystal comes out as a metal with its U, which suits insulators: a U favours moments, and an order of charges or orbitals that would open a gap can be missed."]}}